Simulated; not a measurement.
{"formula": "SnP2O6", "space_group": "C222_1", "property": "relaxed structure and formation energy", "method": {"name": "r²SCAN", "program": "dft", "known_error": "On oxides and halides in our tests, it missed measured formation enthalpies by 0.07 eV per atom and volumes by 1% on average. Its competing phases and elements may have used any of our builds. Put on one zero, their energies agreed within 0.13 meV per atom in nine of ten, but about one magnetic run in fifty ended in another state."}, "notes": ["A learned potential took the relaxation's first steps, and DFT finished it. No distortion of lower symmetry was looked for, except any that an order of spins or orbitals brings, so the crystal may be unstable against one.", "The values with spin–orbit coupling rest on a further run, with no atom moved. All the others leave it out.", "The hull is built from a list of measured and predicted phases of these elements, in the same method. Most of those were relaxed by a learned potential and then loosely by DFT, which in a few left the potential's cell as it was.", "A label such as P1 counts that element's sites, in the structure's order.", "The formation energy is relative to grey Sn, black P (measured enthalpies usually start from red P or else from white P, which lies higher) and O₂ molecules.", "The gap in r²SCAN is typically 20 to 30% too narrow, by our tests."], "structure": {"cell": {"a": 9.207, "b": 11.366, "c": 11.266}, "sites": [["Sn", "8c", 0.1802, 0.2219, 0.0531], ["P", "4a", 0.9145, 0, 0], ["P", "4b", 0, 0.4003, 0.25], ["P", "8c", 0.2169, 0.4238, 0.8123], ["O", "8c", 0.0051, 0.1132, 0.4885], ["O", "8c", 0.0236, 0.3351, 0.1365], ["O", "8c", 0.1137, 0.3597, 0.8898], ["O", "8c", 0.1342, 0.4856, 0.2744], ["O", "8c", 0.1778, 0.1412, 0.2363], ["O", "8c", 0.1911, 0.0188, 0.6101]], "relaxed_in": "r²SCAN", "before_relaxation": {"source": "a calculated one from the Alexandria database", "space_group": "C222_1", "cell": {"a": 9.478, "b": 11.551, "c": 11.442}, "sites": [["Sn", "8c", 0.1709, 0.2213, 0.051], ["P", "4a", 0.9072, 0, 0], ["P", "4b", 0, 0.4009, 0.25], ["P", "8c", 0.2152, 0.4238, 0.8113], ["O", "8c", 0.0145, 0.1127, 0.4901], ["O", "8c", 0.0189, 0.3358, 0.1369], ["O", "8c", 0.1156, 0.3573, 0.8871], ["O", "8c", 0.1322, 0.4852, 0.2726], ["O", "8c", 0.1814, 0.1374, 0.2337], ["O", "8c", 0.1964, 0.0181, 0.6097]]}}, "values": {"formation_energy_eV_per_atom": -2.106, "energy_above_hull_meV_per_atom": 30, "cohesive_energy_eV_per_atom": 5.11, "band_gap_eV": 4.33, "gap_is_direct": true, "least_direct_gap_eV": 4.33, "density_g_per_cm3": 3.12, "volume_Å3_per_atom": 16.37, "magnetic_order": "none", "formation_energy_with_spin_orbit_eV_per_atom": -2.102, "band_gap_with_spin_orbit_eV": 4.31, "least_direct_gap_with_spin_orbit_eV": 4.31, "dimensions_of_bonding": 3, "is_polar": false, "nearest_neighbours_Å": {"P–O": 1.48, "Sn–O": 2.15}, "neighbours": {"Sn": "4 O at 2.15 to 2.49 Å [SnO₄, all to one side, with angles of 77 to 158°]", "P1, P2 and P3": "4 O at 1.48 to 1.63 Å", "O1, O2 and O5": "1 P at 1.49 Å and 1 Sn at 2.15 to 2.26 Å (P–O–Sn 136 to 155°)", "O3": "1 P at 1.48 Å and 1 Sn at 2.49 Å (P–O–Sn 126°)", "O4 and O6": "2 P at 1.59 to 1.63 Å (130 to 131° apart)"}, "lowest_mixture_of_other_formulas": [{"formula": "SnP2O7", "space_group": "P-1", "share_of_atoms": 0.794, "formation_energy_eV_per_atom": -2.238, "structure_is_from": "the Materials Project"}, {"formula": "Sn2P2O7", "space_group": "P-1", "share_of_atoms": 0.175, "formation_energy_eV_per_atom": -2.061, "structure_is_from": "the Materials Project"}, {"formula": "P", "share_of_atoms": 0.032}], "energy_above_that_mixture_meV_per_atom": 30}, "measured": ["Measured on Sn(PO3)2 (amorphous): density 3.38 g/cm³ (296 K)."], "notes_on_the_results": {"notes": ["Through its 4 O, Sn shares corners with 4 P. Through its 4 O, each P shares corners with 2 Sn and 2 P (P–O–P 130 to 131°).", "Another structure of this formula, one from the Materials Project in space group Pbca, lies 16 meV per atom below the crystal. That structure has a formation energy of −2.121 eV per atom and 15.9 Å³ per atom, and is listed with 72 atoms in its primitive cell. On its own mesh of k-points, that structure's gap is 4.3 eV in r²SCAN.", "No moments survive from a start with parallel spins.", "The band gap is direct, at the zone-boundary point k = (0, 1, 0). Here k is in the reciprocal axes of the conventional cell."]}, "run_times": {"relaxation_and_ground_state": ["The learned potential PET-MAD, first guess at the structure, which DFT may not use (36 atoms): 16 s on 4 vCPUs (AMD EPYC).", "r²SCAN single point, 2 runs (36 atoms): 9 s (72 k-points) and 12 s (18 k-points, spin-polarised) on 16 vCPUs.", "r²SCAN single point (36 atoms, 16 k-points): 32 s on 4 vCPUs (Intel Xeon).", "r²SCAN relaxation (36 atoms, 18 k-points, 7 steps): 14 s on 16 vCPUs (Intel Xeon).", "r²SCAN single point with band energies, 2 runs (36 atoms, 18 k-points): 13 s (bands at 40 k-points) and 21 s (bands at 18 k-points) on 16 vCPUs.", "r²SCAN+SOC single point with band energies (36 atoms, 16 k-points, bands at 11 k-points): 34 s on 16 vCPUs (AMD EPYC).", "Together these used 31 vCPU-minutes."]}}